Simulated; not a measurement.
{"formula": "FrRb2SiF7", "space_group": "P4/mbm", "property": "relaxed structure and formation energy", "method": {"name": "r²SCAN", "program": "dft", "known_error": "On oxides and halides in our tests, it missed measured formation enthalpies by 0.07 eV per atom and volumes by 1% on average."}, "notes": ["A learned potential took the relaxation's first steps, and DFT finished it. No distortion of lower symmetry was looked for, except any that an order of spins or orbitals brings, so the crystal may be unstable against one.", "The values with spin–orbit coupling rest on a further run, with no atom moved. All the others leave it out.", "The hull is built from a list of measured and predicted phases of these elements, in the same method. Most of those were relaxed by a learned potential and then loosely by DFT, which in a few left the potential's cell as it was.", "A label such as F1 counts that element's sites, in the structure's order.", "Our list of phases has no other structure of this formula, so none was compared.", "Nearly all the compounds of Fr from which the hull is built are copies of like elements' compounds, so a missing competing phase is likelier than usual.", "Francium has no stable isotope, so this crystal is radioactive.", "The gap of a halide in r²SCAN is typically 25 to 35% too narrow, by our tests.", "With spin–orbit coupling a gap in r²SCAN is usually too narrow, so it needn't be nearer the real one than the gap without."], "structure": {"cell": {"a": 8.111, "c": 5.89}, "sites": [["Fr", "2a", 0, 0, 0], ["Rb", "4h", 0.1939, 0.6939, 0.5], ["Si", "2d", 0, 0.5, 0], ["F", "2b", 0, 0, 0.5], ["F", "4g", 0.1472, 0.6472, 0], ["F", "8k", 0.3958, 0.8958, 0.2062]], "relaxed_in": "r²SCAN", "before_relaxation": {"source": "a guess, made by putting other elements into another crystal's structure, with its cell estimated from like compounds, by learned potentials and a fit to DFT's volumes", "space_group": "P4/mbm", "cell": {"a": 8.108, "c": 5.863}, "sites": [["Fr", "2a", 0, 0, 0], ["Rb", "4h", 0.194, 0.694, 0.5], ["Si", "2d", 0, 0.5, 0], ["F", "2b", 0, 0, 0.5], ["F", "4g", 0.1485, 0.6485, 0], ["F", "8k", 0.3948, 0.8948, 0.208]]}}, "values": {"formation_energy_eV_per_atom": -3.312, "energy_above_hull_meV_per_atom": 0, "band_gap_eV": 6.13, "gap_is_direct": true, "least_direct_gap_eV": 6.13, "density_g_per_cm3": 4.76, "volume_Å3_per_atom": 17.61, "magnetic_order": "none", "formation_energy_with_spin_orbit_eV_per_atom": -3.312, "band_gap_with_spin_orbit_eV": 6.03, "least_direct_gap_with_spin_orbit_eV": 6.03, "dimensions_of_bonding": 3, "is_polar": false, "nearest_neighbours_Å": {"Si–F": 1.69, "Rb–F": 2.89, "Fr–F": 2.94}, "neighbours": {"Fr": "6 F (2 at 2.94 and 4 at 3.10 Å) [FrF₆ octahedron; 8 more F at 3.53 Å]", "Rb": "10 F at 2.89 to 3.06 Å", "Si": "6 F (2 at 1.69 and 4 at 1.70 Å) [SiF₆ octahedron]", "F1": "4 Rb at 2.94 Å and 2 Fr at 2.94 Å", "F2": "1 Si at 1.69 Å, 2 Rb at 2.99 Å and 2 Fr at 3.10 Å", "F3": "1 Si at 1.70 Å and 3 Rb (1 at 2.89 and 2 at 3.06 Å)"}, "shortest_distances_of_other_pairs_Å": {"Rb–Si": 3.69}, "lowest_mixture_of_other_formulas": [{"formula": "Rb3SiF7", "space_group": "P4/mbm", "share_of_atoms": 0.667, "formation_energy_eV_per_atom": -3.325, "structure_is_from": "the Materials Project"}, {"formula": "Fr3SiF7", "space_group": "P4/mbm", "share_of_atoms": 0.333, "formation_energy_eV_per_atom": -3.281, "structure_is_by_analogy": true}], "energy_above_that_mixture_meV_per_atom": -2}, "notes_on_the_results": {"notes": ["The formation energy is relative to bcc Fr (a calculated form, as the solid has never been made), bcc Rb, diamond Si and F₂ molecules.", "The relaxed crystal is itself among the listed phases, one built by analogy with a form of CsRb₂SiF₇.", "No moments survive from a start with parallel spins.", "The band gap is direct, at Γ."]}, "run_times": {"relaxation_and_ground_state": ["The learned potential PET-MAD, first guess at the structure, which DFT may not use (22 atoms): 23 s on 4 vCPUs (Intel Xeon).", "r²SCAN single point, 3 runs (22 atoms): from 21 s (16 k-points) to 56 s (24 k-points, spin-polarised) on 4 vCPUs (Intel Xeon), summing to 2.0 min.", "r²SCAN relaxation (22 atoms, 24 k-points, 5 steps): 87 s on 4 vCPUs (Intel Xeon).", "r²SCAN single point with band energies (22 atoms, 24 k-points, bands at 58 k-points): 16 s on 16 vCPUs (Intel Xeon).", "r²SCAN single point with band energies (22 atoms, 24 k-points, bands at 5 k-points): 21 s on 4 vCPUs (Intel Xeon).", "r²SCAN+SOC single point with band energies, 2 runs (22 atoms, 16 k-points): 51 s (bands at 11 k-points) and 6.8 min (with a search for the band edges over many further k-points) on 16 vCPUs.", "Together these used 2.4 vCPU-hours."]}}